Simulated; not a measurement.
{"material": "TaNi₂Ga on AlN(0001)", "family": "contacts to nitride semiconductors", "design": {"semiconductor": "AlN", "face": "(0001)", "contact": "TaNi2Ga"}, "name": "TaNi₂Ga on AlN(0001)", "semiconductor": "AlN", "semiconductor_face": "(0001)", "contact": "TaNi2Ga", "contact_structure": "relaxed from COD 1522471", "contact_space_group": "Fm-3m", "spin": "none, so any magnetic order is left out", "terminating_element": null, "segregated_element": null, "method": "Periodic cells of alternating semiconductor and contact, each with two interfaces and its own orientation of the contact, which takes the strain. The learned potential PET-MAD chose each cell's endings and arrangement. Our DFT code then relaxed all but the semiconductor's middle in r²SCAN (PAW, 480 eV). A barrier joins r²SCAN's Fermi level to the bulk's HSE06 band edges through the electrostatic potential in that middle, with spin–orbit coupling in the valence edge. It is the named face's, and the interface energy is the mean of that face's and the opposite one's. The interface energy is against the bulk semiconductor and the strained contact, whose strain energy is the learned potential's, at the chemical potentials given, which are in the middle of any range that is left free, and against the pure element for any added atoms. That with no reservoir has each cell at the potentials that favour it least, of those that the two crystals allow. A relaxation has settled once its forces are under 0.12 eV/Å and the next step promises under 0.03 eV, or once they are under 0.35 eV/Å and two steps have gained under 0.03 eV.", "check_against_measurements": {"summary": "This method failed its comparison with measurements on such contacts. Against published electron barriers of 13 contacts on GaN and AlN, it was 1.16 eV off (root mean square), though studies of n-type and p-type layers differ by more than that among themselves. Within one study, the difference between two contacts was 1.00 eV off, which is worse than the 0.42 eV of predicting none. AlGaN₂, BN, most compounds and interface energies are unchecked. That comparison came before the search was made to favour stoichiometric faces, and a rerun of most of its cases was still worse than predicting none. The calculated gaps of GaN and AlN are 3.15 and 5.61 eV, against a measured 3.43 (Liu et al., MRS Proceedings) and 6.02 (Physical Review B 82, 075208, 2010). So these values are this method's, and aren't known to be a real contact's.", "properties": {}}, "notes": ["with one cell, the barrier is that of the arrangement found, and another search could give a different one", "on this polar face the barrier is rough, as the potential's slope in the semiconductor's middle is followed in a straight line to the face", "every interface is clean and at 0 K; the search lets the outer 3 to 4 Å of each crystal mix, which for a reactive metal can take up most or all of the contact, as that may be only 11 Å thick", "the search is short and can miss the lowest arrangement, and the barriers have no image lowering or band bending", "the k-mesh is shifted to leave out the zone's centre, so states at a band's very edge aren't sampled; a negative barrier means that the Fermi level lies in the band, and its size is rough", "VASP supplied the band edges' small steps from the k-mesh to the true extrema, and the spin–orbit shift", "in choosing the cells, any more or less N than a stoichiometric face has was priced at whichever end of the semiconductor's range of chemical potentials favours it least", "the search could add or remove outer atoms, so the element that meets the contact needn't be the one that usually ends this face"], "electron_barrier_eV": 2.17, "hole_barrier_eV": 3.44, "hse06_band_gap_eV": 5.61, "interface_energy_J_per_m2": 2.24, "interface_energy_with_no_reservoir_J_per_m2": 2.38, "values_are": "means over the cells", "cells_without_a_result": 0, "barrier_standard_error_eV": 0.27, "barrier_standard_error_is": "from the 0.27 eV by which such a contact's cells usually scatter", "chemical_potentials_against_the_elements_eV": {"Al": -1.63, "N": -1.63, "Ta": -0.49, "Ni": -0.25, "Ga": -0.49}, "cells": [{"contact_face": "(111)", "contact_strains_percent": [-1.9, -1.9], "area_angstrom2": 58.5, "formula": "Al63Ga16N63Ni34Ta16", "electron_barrier_eV": 2.17, "hole_barrier_eV": 3.44, "interface_energy_J_per_m2": 2.24, "rough_electron_barrier_at_the_opposite_face_eV": 2.69, "k_mesh": [4, 4, 1], "largest_force_eV_per_angstrom": 0.109, "relaxation_settled": true, "thickest_mixed_layer_angstrom": 0.0, "contact_atoms": 66, "contact_atoms_over_3.6_angstrom_from_the_semiconductors": 47, "structure_from_the_learned_potential": {"lattice_angstrom": [[-1.553, 8.069, 0.0], [-6.212, -5.38, 0.0], [-2.366, -0.832, 37.527]], "species": ["Ga", "Ga", "Ga", "Ga", "Ni", "Ni", "Ni", "Ni", "Ta", "Ta", "Ta", "Ta", "Ni", "Ni", "Ni", "N", "N", "N", "N", "N", "N", "N", "Al", "Al", "Al", "Al", "Al", "Al", "Al", "N", "N", "N", "N", "N", "N", "N", "Al", "Al", "Al", "Al", "Al", "Al", "Al", "N", "N", "N", "N", "N", "N", "N", "Al", "Al", "Al", "Al", "Al", "Al", "Al", "N", "N", "N", "N", "N", "N", "N", "Al", "Al", "Al", "Al", "Al", "Al", "Al", "N", "N", "N", "N", "N", "N", "N", "Al", "Al", "Al", "Al", "Al", "Al", "Al", "N", "N", "N", "N", "N", "N", "N", "Al", "Al", "Al", "Al", "Al", "Al", "Al", "N", "N", "N", "N", "N", "N", "N", "Al", "Al", "Al", "Al", "Al", "Al", "Al", "N", "N", "N", "N", "N", "N", "N", "Al", "Al", "Al", "Al", "Al", "Al", "Al", "N", "N", "N", "N", "N", "N", "N", "Al", "Al", "Al", "Al", "Al", "Al", "Al", "Ni", "Ni", "Ni", "Ni", "Ga", "Ga", "Ga", "Ga", "Ni", "Ni", "Ni", "Ta", "Ta", "Ta", "Ta", "Ni", "Ni", "Ni", "Ni", "Ga", "Ga", "Ga", "Ga", "Ni", "Ni", "Ni", "Ni", "Ta", "Ta", "Ta", "Ta", "Ni", "Ni", "Ni", "Ni", "Ga", "Ga", "Ga", "Ga", "Ni", "Ni", "Ni", "Ni", "Ta", "Ta", "Ta", "Ta", "Ni", "Ni", "Ni", "Ni"], "cartesian_positions_angstrom": [[-4.572, -2.306, -14.509], [-2.398, 4.469, -14.365], [-1.624, 0.402, -14.298], [-5.564, 1.555, -14.116], [-6.208, -0.808, -13.838], [-3.215, 2.118, -13.538], [-5.482, -4.379, -13.533], [-2.377, -1.784, -13.457], [-1.104, 2.807, -12.391], [-3.734, -0.06, -12.379], [-4.743, 3.631, -12.326], [-1.637, 7.197, -12.287], [-4.813, -2.339, -12.112], [-2.597, 4.933, -11.973], [-6.221, 0.076, -11.812], [-4.683, 2.795, -10.377], [-3.156, 0.013, -10.394], [-1.602, 7.983, -10.377], [-1.497, 2.652, -10.343], [-4.633, -2.719, -10.199], [-3.084, 5.338, -10.136], [-6.192, 0.017, -9.968], [-3.12, 1.83, -9.786], [-6.179, -3.642, -9.708], [-1.609, -0.929, -9.68], [-6.192, 1.82, -9.667], [-1.53, 4.458, -9.609], [-4.664, -0.936, -9.622], [-4.647, 4.523, -9.563], [-3.118, 1.794, -7.871], [-6.219, -3.606, -7.814], [-1.564, -0.884, -7.8], [-6.209, 1.838, -7.778], [-1.556, 4.455, -7.729], [-4.661, 4.481, -7.718], [-4.632, -0.909, -7.743], [-6.206, 0.008, -7.195], [-1.561, 2.667, -7.178], [-3.106, 0.013, -7.17], [-0.005, 0.002, -7.164], [-4.65, 2.686, -7.156], [-4.674, -2.698, -7.148], [-3.098, 5.383, -7.153], [-4.668, -2.695, -5.268], [-6.21, 0.004, -5.293], [-3.102, 0.007, -5.284], [-4.651, 2.683, -5.276], [-0.003, -0.001, -5.281], [-1.558, 2.676, -5.288], [-3.106, 5.387, -5.271], [-6.217, -3.59, -4.668], [-1.549, 4.481, -4.685], [-4.662, -0.893, -4.681], [-6.212, 1.79, -4.677], [-1.554, -0.894, -4.67], [-3.104, 1.791, -4.664], [-4.659, 4.482, -4.674], [-6.212, -3.586, -2.781], [-1.553, 4.483, -2.781], [-4.659, -0.897, -2.781], [-6.212, 1.793, -2.781], [-1.553, -0.897, -2.781], [-3.106, 1.793, -2.781], [-4.659, 4.483, -2.781], [-4.659, -2.69, -2.193], [-6.212, 0.0, -2.193], [-3.106, 0.0, -2.193], [-4.659, 2.69, -2.193], [0.0, 0.0, -2.193], [-1.553, 2.69, -2.193], [-3.106, 5.38, -2.193], [-4.659, -2.69, -0.294], [-6.212, 0.0, -0.294], [-3.106, 0.0, -0.294], [-4.659, 2.69, -0.294], [0.0, 0.0, -0.294], [-1.553, 2.69, -0.294], [-3.106, 5.38, -0.294], [-6.212, -3.586, 0.294], [-1.553, 4.483, 0.294], [-4.659, -0.897, 0.294], [-6.212, 1.793, 0.294], [-1.553, -0.897, 0.294], [-3.106, 1.793, 0.294], [-4.659, 4.483, 0.294], [-6.212, -3.586, 2.193], [-1.553, 4.483, 2.193], [-4.659, -0.897, 2.193], [-6.212, 1.793, 2.193], [-1.553, -0.897, 2.193], [-3.106, 1.793, 2.193], [-4.659, 4.483, 2.193], [-4.659, -2.69, 2.781], [-6.212, 0.0, 2.781], [-3.106, 0.0, 2.781], [-4.659, 2.69, 2.781], [0.0, 0.0, 2.781], [-1.553, 2.69, 2.781], [-3.106, 5.38, 2.781], [-4.657, -2.689, 4.704], [-6.217, 0.003, 4.692], [-3.1, -0.001, 4.687], [-4.664, 2.685, 4.69], [0.001, -0.006, 4.692], [-1.555, 2.697, 4.691], [-3.103, 5.382, 4.691], [-6.222, -3.593, 5.246], [-1.555, 4.49, 5.27], [-4.659, -0.882, 5.248], [-6.214, 1.79, 5.271], [-1.551, -0.897, 5.268], [-3.107, 1.793, 5.251], [-4.646, 4.476, 5.251], [-4.658, -0.871, 7.161], [-6.229, -3.597, 7.16], [-3.106, 1.793, 7.16], [-4.637, 4.469, 7.168], [-1.547, -0.888, 7.199], [-6.21, 1.782, 7.211], [-1.563, 4.494, 7.205], [-4.656, -2.685, 7.619], [-3.101, 0.016, 7.74], [-1.568, 2.691, 7.719], [-7.754, 2.69, 7.753], [-4.646, 2.675, 7.736], [-6.216, -0.016, 7.767], [-3.117, 5.4, 7.764], [-4.655, -2.684, 9.483], [-3.098, 0.041, 9.673], [-1.58, 2.687, 9.646], [-7.723, 2.703, 9.72], [-4.627, 2.655, 9.687], [-6.22, -0.05, 9.736], [-3.156, 5.423, 9.736], [-6.171, -3.498, 10.134], [-4.59, -0.976, 10.198], [-4.756, 4.468, 10.165], [-1.549, -0.797, 10.345], [-1.656, 4.447, 10.31], [-6.153, 1.739, 10.28], [-3.081, 1.799, 10.307], [-6.217, -0.528, 11.896], [-3.873, 5.727, 11.976], [-7.262, 3.041, 11.891], [-4.803, -2.676, 12.31], [-0.865, 2.266, 12.668], [-3.998, -0.488, 12.83], [-4.836, 3.579, 12.735], [-1.683, 6.276, 12.85], [-1.728, -0.006, 12.975], [-2.407, 3.969, 12.918], [-5.577, 1.409, 13.48], [-3.131, 1.811, 14.098], [-6.315, -0.994, 14.31], [-4.055, 5.783, 14.394], [-5.613, -4.806, 14.312], [-1.628, 6.291, 15.357], [-4.848, 3.467, 15.262], [-0.889, 2.28, 15.412], [-3.995, -0.487, 15.389], [-2.5, 4.083, 16.05], [-5.549, 1.28, 16.104], [-1.656, -0.008, 16.043], [-4.738, -2.689, 16.225], [-3.209, 1.804, 16.648], [-6.408, -0.945, 16.867], [-3.958, 5.961, 17.08], [-7.064, 3.092, 16.843], [-4.046, -0.368, 17.927], [-0.906, 2.175, 17.883], [-4.735, 3.579, 17.804], [-1.603, 6.293, 17.952], [-2.391, 4.016, 18.744], [-5.511, 1.452, 18.907], [-1.717, -0.082, 18.792], [-4.772, -2.675, 18.877], [-3.166, 1.766, 19.629], [-6.288, -0.813, 19.636], [-3.979, 5.839, 19.679], [-7.138, 3.138, 19.636], [-3.978, -0.49, 20.647], [-0.781, 2.373, 20.399], [-4.77, 3.57, 20.27], [-1.684, 6.311, 20.731], [-4.698, -2.797, 21.437], [-1.615, 0.112, 21.408], [-5.515, 1.421, 21.415], [-2.482, 4.003, 21.309], [-3.236, 1.762, 22.437], [-6.286, -0.866, 22.211], [-3.938, 5.966, 22.318], [-7.111, 2.952, 22.583]]}, "structure_relaxed_in_r2scan": {"lattice_angstrom": [[-1.553, 8.069, 0.0], [-6.212, -5.38, 0.0], [-2.387, -0.819, 37.402]], "species": ["Ga", "Ga", "Ga", "Ga", "Ni", "Ni", "Ni", "Ni", "Ta", "Ta", "Ta", "Ta", "Ni", "Ni", "Ni", "N", "N", "N", "N", "N", "N", "N", "Al", "Al", "Al", "Al", "Al", "Al", "Al", "N", "N", "N", "N", "N", "N", "N", "Al", "Al", "Al", "Al", "Al", "Al", "Al", "N", "N", "N", "N", "N", "N", "N", "Al", "Al", "Al", "Al", "Al", "Al", "Al", "N", "N", "N", "N", "N", "N", "N", "Al", "Al", "Al", "Al", "Al", "Al", "Al", "N", "N", "N", "N", "N", "N", "N", "Al", "Al", "Al", "Al", "Al", "Al", "Al", "N", "N", "N", "N", "N", "N", "N", "Al", "Al", "Al", "Al", "Al", "Al", "Al", "N", "N", "N", "N", "N", "N", "N", "Al", "Al", "Al", "Al", "Al", "Al", "Al", "N", "N", "N", "N", "N", "N", "N", "Al", "Al", "Al", "Al", "Al", "Al", "Al", "N", "N", "N", "N", "N", "N", "N", "Al", "Al", "Al", "Al", "Al", "Al", "Al", "Ni", "Ni", "Ni", "Ni", "Ga", "Ga", "Ga", "Ga", "Ni", "Ni", "Ni", "Ta", "Ta", "Ta", "Ta", "Ni", "Ni", "Ni", "Ni", "Ga", "Ga", "Ga", "Ga", "Ni", "Ni", "Ni", "Ni", "Ta", "Ta", "Ta", "Ta", "Ni", "Ni", "Ni", "Ni", "Ga", "Ga", "Ga", "Ga", "Ni", "Ni", "Ni", "Ni", "Ta", "Ta", "Ta", "Ta", "Ni", "Ni", "Ni", "Ni"], "cartesian_positions_angstrom": [[-4.536, -2.31, -14.48], [-2.363, 4.465, -14.346], [-1.556, 0.449, -14.282], [-5.555, 1.575, -14.163], [-6.165, -0.83, -13.797], [-3.216, 2.108, -13.552], [-5.458, -4.35, -13.506], [-2.341, -1.754, -13.492], [-1.154, 2.829, -12.347], [-3.738, -0.063, -12.374], [-4.698, 3.613, -12.297], [-1.568, 7.209, -12.269], [-4.846, -2.347, -12.054], [-2.624, 4.984, -11.954], [-6.23, 0.061, -11.794], [-4.682, 2.804, -10.337], [-3.157, 0.009, -10.372], [-1.596, 7.974, -10.353], [-1.497, 2.644, -10.309], [-4.643, -2.708, -10.145], [-3.089, 5.33, -10.094], [-6.191, 0.024, -9.93], [-3.126, 1.824, -9.786], [-6.178, -3.653, -9.702], [-1.614, -0.93, -9.687], [-6.186, 1.825, -9.658], [-1.53, 4.457, -9.614], [-4.661, -0.928, -9.618], [-4.655, 4.528, -9.55], [-3.121, 1.794, -7.842], [-6.222, -3.607, -7.786], [-1.562, -0.882, -7.782], [-6.208, 1.841, -7.75], [-1.553, 4.454, -7.711], [-4.661, 4.483, -7.69], [-4.629, -0.905, -7.72], [-6.204, 0.01, -7.206], [-1.563, 2.667, -7.181], [-3.102, 0.014, -7.17], [-0.007, 0.002, -7.163], [-4.649, 2.689, -7.153], [-4.675, -2.696, -7.155], [-3.095, 5.385, -7.165], [-4.672, -2.694, -5.259], [-6.208, 0.006, -5.284], [-3.1, 0.01, -5.27], [-4.649, 2.684, -5.259], [-0.002, -0.001, -5.266], [-1.556, 2.679, -5.276], [-3.105, 5.387, -5.264], [-6.218, -3.59, -4.675], [-1.549, 4.484, -4.695], [-4.66, -0.893, -4.69], [-6.21, 1.79, -4.684], [-1.554, -0.895, -4.676], [-3.102, 1.793, -4.67], [-4.66, 4.485, -4.684], [-6.212, -3.586, -2.781], [-1.553, 4.483, -2.781], [-4.659, -0.897, -2.781], [-6.212, 1.793, -2.781], [-1.553, -0.897, -2.781], [-3.106, 1.793, -2.781], [-4.659, 4.483, -2.781], [-4.659, -2.69, -2.193], [-6.212, 0.0, -2.193], [-3.106, 0.0, -2.193], [-4.659, 2.69, -2.193], [0.0, 0.0, -2.193], [-1.553, 2.69, -2.193], [-3.106, 5.38, -2.193], [-4.659, -2.69, -0.294], [-6.212, 0.0, -0.294], [-3.106, 0.0, -0.294], [-4.659, 2.69, -0.294], [0.0, 0.0, -0.294], [-1.553, 2.69, -0.294], [-3.106, 5.38, -0.294], [-6.212, -3.586, 0.294], [-1.553, 4.483, 0.294], [-4.659, -0.897, 0.294], [-6.212, 1.793, 0.294], [-1.553, -0.897, 0.294], [-3.106, 1.793, 0.294], [-4.659, 4.483, 0.294], [-6.212, -3.586, 2.193], [-1.553, 4.483, 2.193], [-4.659, -0.897, 2.193], [-6.212, 1.793, 2.193], [-1.553, -0.897, 2.193], [-3.106, 1.793, 2.193], [-4.659, 4.483, 2.193], [-4.659, -2.69, 2.781], [-6.212, 0.0, 2.781], [-3.106, 0.0, 2.781], [-4.659, 2.69, 2.781], [0.0, 0.0, 2.781], [-1.553, 2.69, 2.781], [-3.106, 5.38, 2.781], [-4.658, -2.689, 4.695], [-6.216, 0.002, 4.684], [-3.099, 0.0, 4.679], [-4.663, 2.684, 4.68], [0.001, -0.006, 4.684], [-1.556, 2.696, 4.681], [-3.102, 5.382, 4.685], [-6.223, -3.594, 5.254], [-1.554, 4.487, 5.279], [-4.659, -0.881, 5.257], [-6.213, 1.79, 5.28], [-1.551, -0.896, 5.277], [-3.107, 1.793, 5.258], [-4.646, 4.474, 5.258], [-4.658, -0.874, 7.153], [-6.23, -3.598, 7.15], [-3.107, 1.792, 7.146], [-4.64, 4.466, 7.156], [-1.546, -0.887, 7.19], [-6.209, 1.78, 7.196], [-1.564, 4.49, 7.194], [-4.658, -2.689, 7.638], [-3.102, 0.02, 7.764], [-1.571, 2.684, 7.75], [-7.749, 2.69, 7.784], [-4.643, 2.671, 7.766], [-6.217, -0.018, 7.795], [-3.119, 5.397, 7.787], [-4.654, -2.69, 9.477], [-3.103, 0.046, 9.666], [-1.581, 2.672, 9.645], [-7.712, 2.705, 9.71], [-4.624, 2.655, 9.678], [-6.221, -0.055, 9.722], [-3.153, 5.423, 9.713], [-6.168, -3.488, 10.184], [-4.584, -0.985, 10.219], [-4.76, 4.462, 10.19], [-1.545, -0.785, 10.348], [-1.663, 4.432, 10.328], [-6.135, 1.73, 10.332], [-3.083, 1.799, 10.386], [-6.22, -0.626, 11.923], [-3.834, 5.726, 11.955], [-7.214, 3.042, 11.939], [-4.754, -2.682, 12.312], [-0.803, 2.249, 12.74], [-3.98, -0.489, 12.816], [-4.788, 3.617, 12.769], [-1.651, 6.265, 12.818], [-1.7, -0.009, 12.916], [-2.371, 3.955, 12.852], [-5.526, 1.413, 13.247], [-3.134, 1.803, 14.044], [-6.298, -0.95, 14.321], [-3.993, 5.823, 14.344], [-5.551, -4.879, 14.331], [-1.632, 6.271, 15.298], [-4.776, 3.567, 15.265], [-0.859, 2.254, 15.306], [-3.984, -0.481, 15.328], [-2.421, 4.066, 16.037], [-5.525, 1.341, 16.015], [-1.632, -0.006, 16.038], [-4.73, -2.685, 16.113], [-3.19, 1.808, 16.561], [-6.268, -0.864, 16.96], [-3.962, 5.872, 16.996], [-7.047, 3.145, 16.956], [-3.942, -0.365, 17.843], [-0.911, 2.238, 17.796], [-4.693, 3.56, 17.797], [-1.62, 6.292, 17.847], [-2.395, 4.063, 18.713], [-5.524, 1.362, 18.765], [-1.609, 0.001, 18.771], [-4.746, -2.674, 18.642], [-3.179, 1.788, 19.577], [-6.24, -0.872, 19.583], [-3.998, 5.879, 19.588], [-7.051, 3.175, 19.564], [-3.965, -0.417, 20.573], [-0.834, 2.294, 20.306], [-4.705, 3.618, 20.335], [-1.635, 6.319, 20.411], [-4.728, -2.723, 21.31], [-1.575, 0.044, 21.347], [-5.547, 1.407, 21.335], [-2.401, 4.065, 21.237], [-3.191, 1.806, 22.222], [-6.23, -0.863, 22.233], [-3.984, 5.911, 22.226], [-7.082, 3.026, 22.496]]}}], "notes_on_the_results": {"notes": ["the search could add or remove atoms at the chemical potentials given, as if from a reservoir, and the interface energy includes what that gained; had the two crystals been their only source, with pure elements left over, the same cells would give 2.38 J/m², or less if those elements reacted in turn"]}, "run_times": ["structure search with the learned potential PET-MAD (192 atoms): 908 s on 16 vCPUs (AMD EPYC).", "r²SCAN relaxation in our DFT code (192 atoms): 322 s on 16 vCPUs (AMD EPYC).", "r²SCAN single point in our DFT code (192 atoms): 2,417 s on 16 vCPUs (Intel Xeon)."]}